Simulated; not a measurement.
{"formula": "Mg2ZnP2", "space_group": "P3m1", "property": "elastic stiffness", "method": {"name": "r²SCAN, from the stresses under strains of about 1% with the atoms relaxed, at 0 K", "program": "dft", "known_error": "In our tests of r²SCAN on semiconductors and insulators without moments, the bulk modulus was typically 6% from the measured one (167 crystals), and the shear modulus 4%, mostly too high (57)."}, "notes": ["The constants are the independent ones, in Voigt's notation, with x along a and y in the plane of a and b.", "The first three moduli are a polycrystal's, as Hill's means of Reuss's and Voigt's bounds, and they give the sound speeds and the Debye temperature. The hydrostatic bulk modulus is a single crystal's, in the limit of zero pressure. The minimum conductivity is Cahill's estimate of what vibrations alone would carry in the same solid fully disordered, at high temperature, and isn't the crystal's.", "An elastically stable crystal can still have unstable vibrations.", "The remaining notes are on the crystal's structure and ground state.", "The gap in r²SCAN is typically 20 to 30% too narrow, by our tests."], "values": {"bulk_modulus_GPa": 70.8, "shear_modulus_GPa": 34.4, "young_modulus_GPa": 88.9, "poisson_ratio": 0.29, "elastically_stable": true, "elastic_constants_GPa": {"C11": 142, "C12": 52.3, "C13": 37.6, "C33": 107, "C44": 27.3, "C14": -12.7}, "density_g_per_cm3": 3.19, "hydrostatic_bulk_modulus_GPa": 69.7, "bulk_modulus_bounds_GPa": [69.7, 71.8], "shear_modulus_bounds_GPa": [31.4, 37.5], "universal_anisotropy_index": 1.0, "bulk_over_shear_modulus": 2.05, "young_moduli_along_x_y_z_GPa": [107, 107, 92.2], "linear_compressibilities_along_x_y_z_per_TPa": [3.85, 3.85, 6.66], "longitudinal_sound_speed_km_per_s": 6.04, "transverse_sound_speed_km_per_s": 3.28, "mean_sound_speed_km_per_s": 3.66, "debye_temperature_K": 414, "minimum_lattice_thermal_conductivity_W_per_m_K": 1.0}, "structure": {"cell": {"a": 4.015, "c": 6.551}, "sites": [["Mg", "1a", 0, 0, 0], ["Mg", "1b", "1/3", "2/3", 0.3596], ["Zn", "1c", "2/3", "1/3", 0.7272], ["P", "1a", 0, 0, 0.6099], ["P", "1c", "2/3", "1/3", 0.1335]], "relaxed_in": "r²SCAN", "starting_structure": "a calculated one from the Materials Project"}, "ground_state": {"method": "r²SCAN", "program": "dft", "energy_above_hull_meV_per_atom": 15, "magnetic_order": "none"}, "run_times": {"this_property": ["r²SCAN relaxation in a fixed cell for the elastic constants, 5 runs (5 atoms, 243 k-points): from 8 s (2 steps) to 55 s (4 steps) on 4 vCPUs, summing to 2.3 min."]}}